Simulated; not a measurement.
{"formula": "LaMg2Ni2", "space_group": "C2/m", "property": "Bader charges", "method": {"name": "r²SCAN, with Bader's analysis of the density", "program": "our DFT code", "known_error": "In our tests on over 100 crystals, our DFT code's and VASP's mean charges of an element differed by 0.01 e in the median, and by about 0.3 e at most, in perchlorates, where our DFT code's match a calculation with all the electrons."}, "notes": ["A Bader charge is not an oxidation state: in a salt it's usually smaller, and in an alloy it also counts how the atoms share the space.", "Our own script averages the atoms' charges, and gives any maximum of the density on a bond between two like atoms of a non-metal or metalloid to those atoms.", "Electrons between the atoms, as in an electride, count as an atom's unless the density has a maximum there."], "values": {"mean_charges_e": {"La": 1.26, "Mg": 1.09, "Ni": -1.72}, "mean_basin_volumes_Å3": {"La": 24.6, "Mg": 12.2, "Ni": 26.5}}, "structure": {"cell": {"a": 10.151, "b": 3.932, "c": 5.261, "beta": 103.89}, "sites": [["La", "2a", 0, 0, 0], ["Mg", "4i", 0.3405, 0, 0.4202], ["Ni", "4i", 0.2793, 0, 0.8978]], "relaxed_in": "r²SCAN", "starting_structure": "a calculated one from the Alexandria database"}, "ground_state": {"method": "r²SCAN", "program": "our DFT code", "energy_above_hull_meV_per_atom": 13, "magnetic_order": "none"}, "run_times": {"this_property": ["Our DFT code, r²SCAN single point with Bader charges (5 atoms, 960 k-points): 37 s on 4 vCPUs (AMD EPYC)."]}}